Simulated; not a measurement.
{"title": "Next cycle's ligand exchange, on β-Si₃N₄(0001) with 6.0 NH₂ and 6.0 NH per nm²: first TaCl₅ binds at N–H and loses Cl as HCl; then NH₃ replaces the grafted group's Cl with NH₂, releasing HCl (four times); and in this step SiH₂Cl₂ binds at the grafted group's N–H and loses Cl as HCl", "sort": "next cycle's ligand exchange", "process": "Steps of this sort occur in a precursor's half-cycle of atomic layer deposition. These molecules and this surface are one of many combinations that were calculated for comparison, and need not be a working process.", "equation": "Ta–N–H* + SiH₂Cl₂ → Ta–N–SiH₂Cl* + HCl", "notation": "A star marks what is bound to the surface. The atoms before a grafted atom count the surface's hydrogens that its ligands have taken, and it may be bonded to more.", "surface": "β-Si₃N₄(0001) with 6.0 NH₂ and 6.0 NH per nm², carrying the product of N–H* + TaCl₅ → N–TaCl₄* + HCl, and then of N–TaCl₄* + NH₃ → N–TaCl₃(NH₂)* + HCl, and then of N–TaCl₃(NH₂)* + NH₃ → N–TaCl₂(NH₂)₂* + HCl, and then of N–TaCl₂(NH₂)₂* + NH₃ → N–TaCl(NH₂)₃* + HCl, and then of N–TaCl(NH₂)₃* + NH₃ → N–Ta(NH₂)₄* + HCl. Its Ta atom is bonded to one NH of the face's own", "molecules": ["TaCl₅, tantalum pentachloride", "NH₃, ammonia", "SiH₂Cl₂, dichlorosilane (DCS)", "HCl, hydrogen chloride"], "series": [{"series": "on β-Si₃N₄(0001) with 6.0 NH₂ and 6.0 NH per nm²: first TaCl₅ binds at N–H and loses Cl as HCl; then NH₃ replaces the grafted group's Cl with NH₂, releasing HCl (four times); and in this step SiH₂L₂ binds at the grafted group's N–H and loses L as HL", "what_changes": "the ligand L", "here": "Cl"}, {"series": "on β-Si₃N₄(0001) with 6.0 NH₂ and 6.0 NH per nm²: first TaCl₅ binds at N–H and loses Cl as HCl; then NH₃ replaces the grafted group's Cl with NH₂, releasing HCl (four times); and in this step a precursor of Si binds at the grafted group's N–H and loses Cl as HCl", "what_changes": "the rest of the precursor", "here": "SiH₂Cl₂"}, {"series": "on β-Si₃N₄(0001) with 6.0 NH₂ and 6.0 NH per nm², at a grafted M–NH₂: SiH₂Cl₂ binds at N–H and loses Cl as HCl", "what_changes": "the hydroxide or amide that is grafted beneath", "here": "Ta(NH₂)₄"}], "method": {"slab": "The slab was cut from the bulk crystal, with five atomic planes. Its lowest layers are held at the bulk's places, and their cut bonds are capped with H. Its top was annealed with the learned potential PET-MAD-S 1.6, and r²SCAN+rVV10 then chose among several forms. The cell has r²SCAN+rVV10's own lattice constants. The crystal's own narrow channels run straight through the slab, to its held back. For this record DFT relaxed all but the 60 held atoms of the slab's 171 (TaSi₄₅N₇₃H₅₂), in a periodic cell of 13.16 by 13.16 Å at 120° (1.50 nm²) that is 27.5 Å high. Any DFT that went into making the slab beforehand, as for its lattice constants, was done in our DFT code, another plane-wave PAW code.", "dft": "Plane-wave PAW DFT in VASP 6.6.1, with a cutoff of 500 eV, the Γ point alone, Gaussian smearing of 0.01 eV and a dipole correction. Each gas is one molecule in a box, at the same cutoff. The PAW datasets are VASP's Cl_h, H_GW, N_GW_new, Si and Ta_sv_GW, whose projectors are applied in real space on slabs. Structures were converged on r²SCAN+rVV10's own forces, to 0.03 eV/Å unless a doubt says otherwise, by our optimiser, in which a learned potential only chooses the next point. Each energy is then a single point from a fresh start, with its total moment held at a whole number. Where a closed shell on a slab had orbitals that polarise easily, or a narrow gap, a start with opposed moments was tried too, and a triplet if that won, if the gap was narrow or, in r²SCAN+rVV10, if one atom had filled and empty levels close together. A molecule with a small gap was tried at other total moments. Other methods began from r²SCAN+rVV10's moments, and on a slab kept an open shell's total. The lowest state is given, and that search can miss a lower one. The values in HSE06-D3(BJ), rev-vdW-DF2 and RPBE are such single points on r²SCAN+rVV10's structures, and not those methods' own minima or saddles. RPBE has no dispersion term, so can put a state that dispersion binds, as it does a large adsorbed molecule, far too high. Short launches in RPBE start each run, seed its spins, and print the charges of r²SCAN+rVV10's orbitals, which they then hold still. Their energies and forces, of which VASP can warn, aren't used.", "search": "Paths were searched with the potential PET-MAD (PET-MAD-S 1.6, learned from r²SCAN without spin), with D3(BJ) added. From 24 choices of reacting atoms it relaxed 224 poses with the bonds half made, tried to climb from 32 of them to saddles, and drove the bonds from 20 other starts, and found 24 paths, repeats included. The choices were of these sorts: at an NH₂ bonded to one Ta, with that group's own hydrogen; at an NH₂ bonded to one Ta, with the proton brought to an NH₂ bonded to one Ta; at an NH₂ bonded to one Ta, with the proton brought to an NH bonded to one Si and one Ta. A second learned potential made 186 further searches for saddles and relaxed 200 poses of the adsorbed gas. 5 of the lowest paths were then tried in DFT. The record gives one that runs downhill from the gas if there is one, and otherwise the lowest, preferring those without side reactions. Each saddle has a negative curvature in DFT, and was followed down on both sides. A lower path, or another reaction altogether, may exist. Any barrier between the gas and the path's start wasn't searched for in DFT.", "clusters": "A value “on a cluster” is the slab's in HSE06-D3(BJ), plus the named method's less HSE06-D3(BJ)'s on H14Cl2N5Si2Ta, which is cut from each structure around the reacting atoms, with H on its 3 cut bonds. A gas is its own cluster. Those runs are PySCF's, all-electron and scalar-relativistic (X2C), with density fitting and no counterpoise correction. The functionals are in x2c-TZVPPall with added diffuse functions, and the VV10 and rVV10 terms are evaluated on densities that were converged without them. Whatever the cluster leaves out, such as most of a molecule's binding by dispersion, stays the hybrid's. In six other cases, ωB97M-V's values on a cluster lay a mean 0.07 eV (6%) from its values on the whole slab in our DFT code, mostly binding more, and 0.19 eV (25%) for one adsorption.", "zero_point_terms": "They are harmonic, from the vibrations of 12 atoms at and around the reacting bonds, with all the others held. Each is for r²SCAN+rVV10's own states, and needn't suit a method whose value is between others. DFT's are from central differences of 0.03 Å, which soften the turning of an X–H, so that a free H₂'s or HF's reads up to about 200i cm⁻¹. "}, "known_errors": ["This sort of step missed our check against measurements. Against 4 measured apparent activation energies, of silanes with silica's OH and of water with Al–CH₃, with zero-point terms added, r²SCAN+rVV10 was off by 0.27 eV on average (31% of their mean size), and too low in 2. On the same structures the error was 0.26 eV (30%) in HSE06-D3(BJ), 0.28 eV (33%) in rev-vdW-DF2, 0.48 eV (56%) in RPBE. Of 5 differences over 0.3 eV between those cases, r²SCAN+rVV10 had the right sign in 3, and was off by 0.45 eV (55%) on average. One reference was measured in supercritical CO₂, and one is our slope through two measured rates. No barrier of a metal precursor, or on a nitride, was checked. As a rough test of energies, one molecule's ligand exchanges in r²SCAN+rVV10 released this share of a whole cycle's measured heat, which includes the film's condensation: 72% for Al₂O₃. These checks, and any counts of repeated searches, are from calculations in our DFT code, another code. On our DFT code's structures for 81 cases, VASP's barriers and energies differed from that code's by a mean 0.016 eV in r²SCAN+rVV10 (1.4% of their mean size), by 0.009 eV or less in HSE06-D3(BJ) and RPBE (under 1%), and by 0.031 eV in rev-vdW-DF2 (3%). In the 38 quickest of 64 cases that were repeated whole, r²SCAN+rVV10's values differed by a median 0.013 eV (1%). But three of those searches ended with another path or site, and had values up to fourfold, or 1.5 eV, apart.", "In 97 random steps of this kind, searched with one potential, a second search with twice the tries found a path more than 0.1 eV lower, or one with no barrier, in 16, where barriers averaged 0.9 eV. Three slower ones hadn't ended, and neither search can find a mechanism that wasn't among its routes.", "In our DFT code, a finer k-mesh moved barriers and reaction energies by under 0.01 eV on average (under 1%), and by 0.17 eV at most.", "Energies are electronic ones, extrapolated to no smearing, with no zero-point, thermal or entropy terms and no spin–orbit coupling. They hold for this slab and coverage, and the slab's size wasn't varied for this case."], "doubts": ["Some of these results are doubtful; see the notes after them."], "reacting_bonds": {"site_and_mechanism": "at an NH₂ bonded to one Ta, with the proton brought to an NH bonded to one Si and one Ta (as the search began, since a pair that it drew together doesn't meet on the path)", "bonds_to_form": ["Si172–N163"], "bonds_to_break": ["N163–H165", "Si172–Cl176"], "pairs_that_the_search_drew_together": ["H165–Cl176", "H165–N134"]}, "outcome": "One saddle was found on the path. The path's largest rise is from the path's start to the products apart.", "values": [{"quantity": "barrier, for a later part of the step", "definition": "The energy of the saddle less that of the path's start.", "eV": {"r²SCAN+rVV10": 1.24, "HSE06-D3(BJ)": 1.29, "rev-vdW-DF2": 1.19, "RPBE": 1.03, "ωB97M-V on a cluster": 1.36}, "agreement": "The slab's 3 methods with dispersion span 0.10 eV, or 8% of r²SCAN+rVV10's value.", "zero_point_term_to_add_eV": {"r²SCAN+rVV10": -0.15}}, {"quantity": "saddle's energy from the gas, for a later part of the step", "definition": "The energy of the saddle less that of the reactants apart. It's negative where the saddle lies below the gas's level.", "eV": {"r²SCAN+rVV10": -0.56, "HSE06-D3(BJ)": -0.53, "rev-vdW-DF2": -0.42, "RPBE": 0.64, "ωB97M-V on a cluster": -0.44}, "agreement": "The slab's 3 methods with dispersion agree on the sign, and span 0.14 eV, or 25% of r²SCAN+rVV10's value. RPBE, without dispersion, has the opposite sign to r²SCAN+rVV10.", "zero_point_term_to_add_eV": {"r²SCAN+rVV10": -0.04}}, {"quantity": "reverse barrier, for a part of the step", "definition": "The energy of the saddle less that of the path's end.", "eV": {"r²SCAN+rVV10": 0.95, "HSE06-D3(BJ)": 0.97, "rev-vdW-DF2": 0.91, "RPBE": 1.04, "ωB97M-V on a cluster": 1.07}, "agreement": "The slab's 3 methods with dispersion span 0.06 eV, or 6% of r²SCAN+rVV10's value.", "zero_point_term_to_add_eV": {"r²SCAN+rVV10": -0.12}}, {"quantity": "largest rise", "definition": "Each method's own largest rise from one state to a later one, between the reactants and the products, among the states that it calculated. In r²SCAN+rVV10 it's from the path's start to the products apart.", "eV": {"r²SCAN+rVV10": 1.76, "HSE06-D3(BJ)": 1.72, "rev-vdW-DF2": 1.61, "RPBE": 1.03, "ωB97M-V on a cluster": 1.69}, "agreement": "The slab's 3 methods with dispersion span 0.15 eV, or 9% of r²SCAN+rVV10's value.", "zero_point_term_to_add_eV": {"r²SCAN+rVV10": -0.22}}, {"quantity": "adsorption energy", "definition": "The energy of the adsorbed complex less that of the reactants apart. It's negative where the gas binds. In that state N163–Si172 formed already, though none of the step's bonds has parted. Only places near the reacting sites were searched.", "eV": {"r²SCAN+rVV10": -1.35, "HSE06-D3(BJ)": -1.44, "rev-vdW-DF2": -1.25, "RPBE": -0.39, "ωB97M-V on a cluster": -1.38}, "agreement": "The slab's 3 methods with dispersion agree on the sign, and span 0.19 eV, or 14% of r²SCAN+rVV10's value. RPBE, without dispersion, has the same sign as r²SCAN+rVV10.", "zero_point_term_to_add_eV": {"r²SCAN+rVV10": 0.09}}, {"quantity": "reaction energy", "definition": "The energy of the products apart less that of the reactants apart. It's negative where the step releases energy. The surface after was relaxed from this path's end, and may not be in its lowest form.", "eV": {"r²SCAN+rVV10": -0.04, "HSE06-D3(BJ)": -0.11, "rev-vdW-DF2": -0.01, "RPBE": 0.36, "ωB97M-V on a cluster": -0.11}, "agreement": "The slab's 3 methods with dispersion agree on the sign, and span 0.10 eV. RPBE, without dispersion, has the opposite sign to r²SCAN+rVV10.", "zero_point_term_to_add_eV": {"r²SCAN+rVV10": -0.11}}, {"quantity": "reaction energy to the lowest product found", "definition": "The same equation's energy, to the lowest product of a separate search over sites and conformers, which a learned potential proposed and DFT relaxed. No path to that product was calculated. This case's series take this value. Its route or site, before it relaxed: at an NH₂ bonded to one Ta, with the proton brought to an NH bonded to one Si and one Ta. In it N134 is bonded to H139, Si86 and Ta159; N160 is bonded to H162, Si172 and Ta159; Si172 is bonded to H173, H174, N160, N169 and Cl175.", "eV": {"r²SCAN+rVV10": -0.19, "HSE06-D3(BJ)": -0.31, "rev-vdW-DF2": -0.15, "RPBE": 0.24}, "agreement": "The slab's 3 methods with dispersion agree on the sign, and span 0.16 eV, or 84% of r²SCAN+rVV10's value. RPBE, without dispersion, has the opposite sign to r²SCAN+rVV10."}, {"quantity": "reaction energy before anything leaves", "definition": "The energy of the path's end less that of the reactants apart. At the path's end the acid is split, with its halide on Ta159 and its proton on N134, 3.2 Å from the halide.", "eV": {"r²SCAN+rVV10": -1.51, "HSE06-D3(BJ)": -1.5, "rev-vdW-DF2": -1.33, "RPBE": -0.41, "ωB97M-V on a cluster": -1.51}, "agreement": "The slab's 3 methods with dispersion agree on the sign, and span 0.18 eV, or 12% of r²SCAN+rVV10's value. RPBE, without dispersion, has the same sign as r²SCAN+rVV10.", "zero_point_term_to_add_eV": {"r²SCAN+rVV10": 0.08}}, {"quantity": "desorption energy of what leaves", "definition": "The energy of the products apart less that of the path's end. It includes the surface's relaxation afterwards, and no barrier to it was searched for. At the path's end the acid is split, with its halide on Ta159 and its proton on N134, 3.2 Å from the halide.", "eV": {"HSE06-D3(BJ)": 1.4, "rev-vdW-DF2": 1.33, "RPBE": 0.77, "ωB97M-V on a cluster": 1.4}, "zero_point_term_to_add_eV": {"r²SCAN+rVV10": -0.2}}], "notes": ["No rate is given, since the barrier or the vibrations that were calculated don't support one.", "HSE06-D3(BJ)'s exact exchange is on VASP's coarser grid (PRECFOCK = Fast). "], "states": {"about": "All of these are r²SCAN+rVV10's, unless a key names another method. An atom's number is its place in the cell, and a bonded neighbour is any atom within about 1.3 times the sum of the covalent radii, which at a saddle can be a mere contact. Energies count from the surface before the step, with any arriving gas far away. An imaginary wavenumber is from DFT's curvature along a direction that the optimiser's model gave, so its size is roughly a lower limit. Stiff vibrations are the harmonic ones above 1300 cm⁻¹, of the atoms around the reacting bonds alone. A slab's gap and edges are those of the whole thin slab at its k-points, surface states and underside included, so they aren't the material's own. Where a molecule has no bound empty level, its LUMO is a state of its box. The dipole is the whole cell's, and is positive where its positive end is on top. Bader's charges are from VASP's smooth valence density, in basins that critic2 found, and in tests lay up to 0.23 e from those of our DFT code (about 6% of Si's, and 10% of H's). ", "in_order": [{"state": "the surface before the step", "is": "a minimum", "lengths_Å": {"N163–H165": 1.01, "H165–N134": 3.98}, "stiff_vibrations_per_cm": [1543, 3191, 3456, 3557], "bonded_neighbours_Å": {"N134": "H139 1.03, Si86 1.73, Ta159 1.95", "N163": "H165 1.01, H164 1.02, Ta159 2.03", "H165": "N163 1.01"}, "bader_charges_e": {"N134": -1.76, "N163": -1.38, "H165": 0.4}, "gap_eV": {"r²SCAN+rVV10": 3.38, "HSE06-D3(BJ)": 4.1}, "band_edges_from_the_vacuum_eV": {"r²SCAN+rVV10": {"highest_filled": -4.36, "lowest_empty": -0.98}, "HSE06-D3(BJ)": {"highest_filled": -4.96, "lowest_empty": -0.86}}, "dipole_e_Å": 0.65}, {"state": "the arriving gas", "is": "a molecule of SiH₂Cl₂", "lengths_Å": {"Si172–Cl176": 2.04}, "stiff_vibrations_per_cm": [2263, 2276], "bonded_neighbours_Å": {"Cl176": "Si172 2.04"}, "bader_charges_e": {"Si172": 2.75, "Cl176": -0.75}, "homo_lumo_gap_eV": {"r²SCAN+rVV10": 7.39, "HSE06-D3(BJ)": 8.03}}, {"state": "the adsorbed complex", "is": "a minimum off the path, the lowest that was found with the gas whole and none of the step's bonds parted, which may lie at another site", "energy_eV": -1.35, "lengths_Å": {"Si172–Cl176": 2.26, "Si172–N163": 1.8, "Si172–H164": 2.32}, "stiff_vibrations_per_cm": [1553, 2235, 2294, 3004, 3331, 3390], "bonded_neighbours_Å": {"N163": "H165 1.03, H164 1.03, Si172 1.80, Ta159 2.37", "H164": "N163 1.03", "Cl176": "Si172 2.26"}, "bader_charges_e": {"N163": -1.63, "H164": 0.46, "Si172": 2.74, "Cl176": -0.79, "sum over the atoms from the gas": -0.07}, "gap_eV": {"r²SCAN+rVV10": 2.68, "HSE06-D3(BJ)": 3.62}, "dipole_e_Å": -0.2}, {"state": "the path's start", "is": "a minimum", "energy_eV": -1.8, "lengths_Å": {"Si172–N163": 1.81, "N163–H165": 1.03, "Si172–Cl176": 3.56, "H165–Cl176": 2.82, "H165–N134": 3.46}, "stiff_vibrations_per_cm": [1608, 2201, 2245, 3045, 3199, 3290], "bonded_neighbours_Å": {"N134": "H139 1.05, Si86 1.75, Ta159 1.96", "N163": "H165 1.03, H164 1.03, Si172 1.81, Ta159 2.25", "H165": "N163 1.03", "Cl176": "Ta159 2.42"}, "bader_charges_e": {"N134": -1.73, "N163": -1.66, "H165": 0.48, "Si172": 2.81, "Cl176": -0.67, "sum over the atoms from the gas": 0.05}, "gap_eV": {"r²SCAN+rVV10": 2.78, "HSE06-D3(BJ)": 3.68}, "dipole_e_Å": 0.37, "other_bonds_since_the_reactants": "Ta159–Cl176 and N166–Si172 formed"}, {"state": "the saddle", "is": "a saddle", "energy_eV": -0.56, "lengths_Å": {"Si172–N163": 1.73, "N163–H165": 1.26, "Si172–Cl176": 3.11, "H165–Cl176": 2.95, "H165–N134": 1.37}, "angles_deg": {"H165–N163–Si172": 129, "Cl176–Si172–N163": 71}, "imaginary_wavenumber_per_cm": 1256, "stiff_vibrations_per_cm": [1535, 1632, 2245, 2288, 3258, 3438], "bonded_neighbours_Å": {"N134": "H139 1.03, Si86 1.74, Ta159 2.23", "N163": "H164 1.02, H165 1.26, Si172 1.73, Ta159 2.30", "H165": "N163 1.26, Ta159 2.26", "Cl176": "Ta159 2.46"}, "bader_charges_e": {"N134": -1.78, "N163": -1.75, "H165": 0.49, "Si172": 2.8, "Cl176": -0.68}, "gap_eV": {"r²SCAN+rVV10": 2.59, "HSE06-D3(BJ)": 3.52}, "dipole_e_Å": 0.51, "other_bonds_since_the_reactants": "Ta159–Cl176 formed"}, {"state": "the path's end", "is": "a minimum", "energy_eV": -1.51, "lengths_Å": {"Si172–N163": 1.7, "N163–H165": 2.43, "Si172–Cl176": 3.32, "H165–Cl176": 3.24, "H165–N134": 1.02}, "stiff_vibrations_per_cm": [1590, 2228, 2239, 3234, 3445, 3460], "bonded_neighbours_Å": {"N134": "H165 1.02, H139 1.03, Si86 1.78, Ta159 2.39", "N163": "H164 1.02, Si172 1.70, Ta159 2.09", "H165": "N134 1.02", "Si172": "H174 1.48, H173 1.48, N163 1.70, Cl175 2.10", "Cl176": "Ta159 2.48"}, "bader_charges_e": {"N134": -1.68, "N163": -1.78, "H165": 0.45, "Si172": 2.8, "Cl176": -0.71}, "gap_eV": {"r²SCAN+rVV10": 3.14, "HSE06-D3(BJ)": 4.07}, "dipole_e_Å": 0.13, "other_bonds_since_the_reactants": "Ta159–Cl176 formed, and N134–Ta159 lengthened by over a fifth"}, {"state": "the surface after the step", "is": "a minimum", "lengths_Å": {"Si172–N163": 1.69}, "stiff_vibrations_per_cm": [2170, 2237, 3126, 3437], "bonded_neighbours_Å": {"N134": "H139 1.04, Si86 1.74, Ta159 1.94", "N163": "H164 1.02, Si172 1.69, Ta159 2.08", "Si172": "H174 1.48, H173 1.49, N163 1.69, Cl175 2.09"}, "bader_charges_e": {"N134": -1.75, "N163": -1.79, "Si172": 2.8}, "gap_eV": {"r²SCAN+rVV10": 3.09, "HSE06-D3(BJ)": 3.98}, "band_edges_from_the_vacuum_eV": {"r²SCAN+rVV10": {"highest_filled": -4.67, "lowest_empty": -1.58}, "HSE06-D3(BJ)": {"highest_filled": -5.26, "lowest_empty": -1.28}}, "dipole_e_Å": 0.4}, {"state": "the leaving gas", "is": "a molecule of HCl", "lengths_Å": {"H165–Cl176": 1.28}, "stiff_vibrations_per_cm": [2970], "bonded_neighbours_Å": {"H165": "Cl176 1.28", "Cl176": "H165 1.28"}, "bader_charges_e": {"H165": 0.29, "Cl176": -0.29}, "homo_lumo_gap_eV": {"r²SCAN+rVV10": 7.8, "HSE06-D3(BJ)": 8.31}}]}, "structures": {"about": "Positions in Å of the reacting groups and the atoms that hold them, with the vacuum along +z. The slab is periodic in its plane, so two bonded atoms may be printed a cell apart. The minima and saddles are r²SCAN+rVV10's.", "the path's start": "Si86 1.54 9.83 13.03; N134 1.90 8.87 14.44; H139 1.64 7.91 14.12; Ta159 2.39 8.53 16.31; N163 4.36 7.49 16.03; H164 4.32 6.60 15.52; H165 5.08 8.03 15.53; N166 3.34 8.20 18.36; Si172 4.88 7.22 17.74; H173 5.84 8.17 18.33; H174 4.40 5.96 18.35; Cl175 6.73 6.01 16.96; Cl176 3.90 10.41 16.49", "the saddle": "Si86 1.53 9.83 13.06; N134 1.90 8.94 14.51; H139 1.59 7.99 14.27; Ta159 1.42 9.02 16.69; N163 3.40 7.95 16.23; H164 3.34 6.97 15.98; H165 3.02 8.53 15.18; N166 1.44 9.06 18.68; Si172 4.79 8.29 17.20; H173 5.61 9.42 16.76; H174 4.48 8.40 18.64; Cl175 6.05 6.62 17.08; Cl176 3.04 10.84 17.00", "the path's end": "Si86 1.54 9.84 13.01; N134 2.01 8.93 14.46; H139 1.78 7.95 14.24; Ta159 1.73 8.88 16.83; N163 3.49 7.78 16.54; H164 3.60 7.13 15.77; H165 3.03 8.94 14.46; N166 1.63 9.06 18.80; Si172 4.93 8.04 17.40; H173 5.76 9.20 17.01; H174 4.71 8.09 18.87; Cl175 6.22 6.42 17.05; Cl176 3.21 10.86 17.06"}, "notes_on_the_results": {"doubts": ["Off the path, the search met a minimum at -1.49 eV in r²SCAN+rVV10, in which bonds have already changed (Si172–Cl175 parted). So there may be an easier way, and no value counts from it.", "At the path's start Si172–Cl176 parted already. No saddle was located for that, and one may lie higher.", "The barrier counts from a well 0.45 eV below the whole adsorbed gas, in which a ligand has passed to the surface (Ta159–Cl176 formed). It isn't that of a direct exchange."]}, "run_times": ["search for the lowest product with the learned potential PET-MAD and D3(BJ), 6 runs (165 to 176 atoms): 614 to 1,334 s each on 16 vCPUs (AMD EPYC, Intel Xeon).", "first guesses at the step's saddles with the learned potential PET-MAD and D3(BJ), 6 runs (165 to 176 atoms): 619 to 1,138 s each on 16 vCPUs (AMD EPYC, Intel Xeon).", "relaxations with a learned potential, and not DFT, 7 runs (163 to 176 atoms): 26 to 63 s each on one shared H100.", "checks of the proposed structures with the learned potential PET-MAD and D3(BJ), 7 runs (165 to 176 atoms): 49 to 872 s each on 8 vCPUs (AMD EPYC, Intel Xeon).", "search for the step's paths with the learned potential PET-MAD and D3(BJ) (176 atoms): 8,696 s on 16 vCPUs (Intel Xeon).", "searches for saddles and their ends with a learned potential, and not DFT, 3 runs (176 atoms): 28 to 611 s each on one shared H100.", "single points of a molecule or a capped cluster in HSE06-D3(BJ), ωB97M-V, r²SCAN+rVV10, in a triple-zeta basis, in PySCF, 4 runs (2 to 22 atoms): 13 to 374 s each on 8 vCPUs (AMD EPYC, Intel Xeon).", "single points of a molecule or a capped cluster in HSE06-D3(BJ), ωB97M-V, r²SCAN+rVV10, in a triple-zeta basis, in PySCF, 4 runs (24 atoms): 235 to 370 s each on 16 vCPUs (AMD EPYC, Intel Xeon)."]}